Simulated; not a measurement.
{"formula": "ScGe", "space_group": "Cmcm", "property": "core-level binding energy in X-ray photoemission", "of": {"line": "Ge 3d5/2"}, "method": {"name": "HSE06 without the valence electrons' spin–orbit coupling, with a core electron lifted to the Fermi level on one atom in a supercell of 48 atoms, and the valence electrons relaxed (ΔSCF)", "program": "dft", "known_error": "In our tests without moments, this calculation in HSE06 put 15 measured lines of elements past Ti too low by 0.4 to 2.8 eV, so only differences between one element's crystals should be set against measurements."}, "notes": ["The energies are the calculation's own, with no measured line to set their scale. In the supercell, the DFT code's search for a lower state of the electrons was off. Satellites, vibrations and surfaces are left out."], "structure": {"cell": {"a": 4.013, "b": 10.085, "c": 3.768}, "sites": [["Sc", "4c", 0, 0.1364, 0.25], ["Ge", "4c", 0, 0.4102, 0.25]], "relaxed_in": "r²SCAN", "starting_structure": "a calculated one from the Materials Project"}, "values": {"binding_energy_from_the_fermi_level_eV": 28.51, "counted_from": "the Fermi level"}, "ground_state": {"method": "r²SCAN", "program": "dft", "energy_above_hull_meV_per_atom": 0, "magnetic_order": "none"}, "notes_on_the_results": {"notes": ["The same calculation in plain r²SCAN gives 29.28 eV. Part of that difference is the core's own, and alike in all of the element's crystals."]}, "run_times": {"this_property": ["HSE06 single point (4 atoms, 324 k-points): 34 s on 16 vCPUs (AMD EPYC).", "HSE06 ΔSCF core-level binding energy from a ground state and a spin-polarised core-hole run (48 atoms, 3×3×3 k-mesh): 21 min on 32 vCPUs (AMD EPYC).", "r²SCAN single point (4 atoms, 324 k-points): 5 s on 4 vCPUs (AMD EPYC).", "r²SCAN ΔSCF core-level binding energy from a ground state and a spin-polarised core-hole run (48 atoms, 3×3×3 k-mesh): 3.3 min on 16 vCPUs (AMD EPYC).", "Together these used 12 vCPU-hours."]}}